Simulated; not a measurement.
{"formula": "Mg3Bi2", "space_group": "P-3m1", "property": "doping limits", "method": {"name": "r²SCAN+rVV10 supercells of the charged native defects, at one k-point, corrected for their size, and set against HSE06's band edges", "program": "VASP 6.6.1, with our DFT code for the band edges and the permittivity, and pydefect 0.10.1 for the correction", "known_error": "Where two crystals' limits differed by 0.75 eV or more, the one with the lower value had reached the higher measured carrier density in 26 of 26 p-type pairs, mostly against three oxides, and 36 of 47 n-type ones, and in wide gaps the limits can be too hopeful by 0.7 eV or more."}, "notes": ["A limit is the Fermi level at which the first of these native defects costs nothing, and says nothing of whether a dopant dissolves or is shallow.", "The remaining notes are on the crystal's structure and ground state.", "Without spin–orbit coupling, the gap in r²SCAN+rVV10 of a compound of Pb, Bi or Po can be far wider than the real one, as it is in PbTe and Bi₂Te₃.", "With spin–orbit coupling a gap in r²SCAN+rVV10 is usually too narrow, so it needn't be nearer the real one than the gap without."], "values": {"host_band_gap_eV": 0.24, "p_type_limit_above_valence_band_eV": -0.45, "n_type_limit_below_conduction_band_eV": -0.36, "growth_for_these_limits": "the best for each doping"}, "structure": {"cell": {"a": 4.647, "c": 7.373}, "sites": [["Mg", "1a", 0, 0, 0], ["Mg", "2d", "1/3", "2/3", 0.3711], ["Bi", "2d", "1/3", "2/3", 0.7773]], "relaxed_in": "r²SCAN+rVV10", "starting_structure": "a calculated one from the Materials Project"}, "ground_state": {"method": "r²SCAN+rVV10", "program": "our DFT code", "energy_above_hull_meV_per_atom": 0, "magnetic_order": "none"}, "notes_on_the_results": {"notes": ["The limits are from vacancies of Mg and Bi; interstitial Mg and Bi; the antisites Bi on Mg and Mg on Bi. Net charges are in brackets, with any spin. With its electrons paired, each is taken at its usual charges, or, if it has none, at growing charges of both signs, up to one that is too great for it, and beyond 4 only as far as its ions' full charges lead. Unpaired electrons are tried where one of those states has a level for them. A listed state needn't be the defect's stable one anywhere in the gap, and at a high charge may include carriers that the host traps beside it. The supercell has 50 atoms, and its images lie 10.9 Å apart. There, at one mean-value k-point, away from Γ, VASP relaxed 48 defect structures with PBEsol, and then, with r²SCAN+rVV10, each defect's best at each charge that it held. A relaxation stops, often at its first step in the second functional, once it is predicted to gain under 4 meV more in the first or 8 meV in the second, and that gain is counted. One that runs out of steps may have up to 50 meV left. The size correction (after Kumagai and Oba) uses a static permittivity of 27 to 31 by axis, from our DFT code's perturbation theory with r²SCAN. That functional gives this crystal a direct gap of only 0.47 eV, so the permittivity is a rough one, from a coarse k-mesh that avoids the points of high symmetry.", "Aligned by the mean electrostatic potential, HSE06's valence-band top lies 0.14 eV below r²SCAN+rVV10's, and its conduction-band bottom 0.08 eV below r²SCAN+rVV10's, whose gap is 0.19 eV with the supercell's settings. Spin–orbit coupling is left out, and may narrow that gap by up to about 1 eV. The chemical potentials are bounded by the crystal's competing phases, calculated in our DFT code with r²SCAN+rVV10 at 0 K. Any lower form of its own formula is ignored.", "p-type limit: −0.45 eV, counted from the valence-band top into the gap, and so inside the band. Only with the Fermi level there would interstitial Mg (2+) and Bi on Mg (+) cost nothing. This is in the growth that favours p-type doping most, with chemical potentials, counted from the elements at 0 K, of −0.51 eV for Mg and −0.02 eV for Bi.", "In that growth, with the Fermi level at the valence-band top, the formation energies, in the order in which the donors would pin it, are 0.91 eV for interstitial Mg (2+), 0.45 eV for Bi on Mg (+), 1.91 eV for interstitial Bi (3+), 2.78 eV for Mg on Bi (3+), 1.52 eV for interstitial Bi (+), 1.96 eV for the Bi vacancy (+) and 2.68 eV for Mg on Bi (+). Where a defect costs more at a greater charge, by these energies it never takes that charge with the Fermi level in the gap. For a lower form of interstitial Bi (+) there is only a rough estimate from PBEsol, by which it would pin the Fermi level later. Interstitial Mg (2+) has 6 Mg at 3.00 to 3.08 Å and 6 Bi at 3.14 to 3.59 Å.", "n-type limit: −0.36 eV, counted from the conduction-band bottom into the gap, and so inside the band. Only with the Fermi level there would the Mg vacancy (2−) cost nothing. This is in the growth that favours n-type doping most, with chemical potentials, counted from the elements at 0 K, of 0.00 eV for Mg and −0.78 eV for Bi, in equilibrium with elemental Mg.", "In that growth, with the Fermi level at the conduction-band bottom, the formation energies, in the order in which the acceptors would pin it, are 0.72 eV for the Mg vacancy (2−) and 2.27 eV for interstitial Bi (−). Around the Mg vacancy (2−), its 6 nearest Bi (at first 3.15 Å away) move about 0.1 Å outwards, and its 6 nearest Mg (at first 3.83 Å away) move about 0.1 Å inwards.", "The Bi vacancy (3+), the Bi vacancy (2+), Bi on Mg (3+), Bi on Mg (2+), Mg on Bi (5+) and Mg on Bi (4+) are left out, since each doesn't hold that charge here, and takes electrons from the valence band or from distant atoms. The Bi vacancy (3−), the Bi vacancy (−), the Bi vacancy (2−), interstitial Bi (3−) and Mg on Bi (−) are left out, since each doesn't hold that charge here, and gives electrons to the conduction band or to distant atoms. Whether a defect holds a charge was tested only in PBEsol or r²SCAN, so a state that is left out might be held with the Fermi level between r²SCAN's band edge and HSE06's. The p-type limit lies beyond r²SCAN's own band edge, so such a state could pin the Fermi level sooner.", "The remaining notes are on the crystal's structure and ground state.", "Spin–orbit coupling takes the ground state's density of states at the Fermi level from 0.00 to 0.03 per eV per atom."]}, "run_times": {"this_property": ["Our DFT code, r²SCAN single point, 2 runs (5 atoms): 4 s (75 k-points) and 11 s (320 k-points) on 4 vCPUs (Intel Xeon).", "Our DFT code, r²SCAN single point with band energies, 4 runs (5 atoms, 240 k-points): from 4 s (bands at 4 k-points) to 10 s (bands at 118 k-points) on 4 vCPUs, summing to 24 s.", "Our DFT code, HSE06 single point with band energies, 4 runs (5 atoms, 144 k-points): from 16 s (bands at 2 k-points) to 49 s (bands at 4 k-points) on 16 vCPUs, summing to 2.3 min.", "Our DFT code, r²SCAN single point with band energies (5 atoms, 196 k-points, bands at 4 k-points): 6 s on 4 vCPUs (Intel Xeon).", "Our DFT code, r²SCAN DFPT permittivity and Born charges with their ground state (5 atoms, 75 k-points): 2.3 min on 4 vCPUs (Intel Xeon).", "Our DFT code, r²SCAN DFPT Γ-point phonons with their ground state (5 atoms, 75 k-points): 4.1 min on 4 vCPUs (Intel Xeon).", "pydefect, finite-size charge corrections, 58 runs: 2 to 3 s each on 4 vCPUs (AMD EPYC), summing to 2.3 min.", "Its runs, timed or not, include those on the perfect crystal, and any on an element, but not those behind its hull of competing phases."]}}